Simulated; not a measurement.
{"formula": "SrRh2O6", "space_group": "P-31m", "property": "magnetic ground state among collinear orders", "method": {"name": "r²SCAN", "program": "dft", "known_error": "On insulators without a U in our tests, it told rightly whether a magnet has a net moment or is an antiferromagnet in 124 of 135, missed measured ordered moments by 0.4 μB on average, and gave an order to 9 of 22 that really have none. Its competing phases and elements may have used one too. Put on one zero, their energies agreed within 0.13 meV per atom in nine of ten, but about one magnetic run in fifty ended in another state."}, "notes": ["The moments are spins alone, and a site's is that within a sphere whose radius is about 0.4 of its atom's shortest bond. That holds only a third to three quarters of a 4d or 5d ion's spin."], "caution": "Some of these results are doubtful; see the notes after them.", "values": {"magnetic_order": "antiferromagnetic", "kind_of_order_is_decided_in_this_method": false, "net_moment_μB_per_formula_unit": 0.0, "site_moments_μB": {"Rh": [0.78, -0.78], "O": [0.3, -0.3, 0.0]}, "list_of_orders": [{"order": "spins opposed in 1/3 of the Rh–Rh pairs at 2.99 Å and all at 5.33 Å", "energy_meV_per_magnetic_atom": -8.0}, {"order": "the ground state's order (spins opposed in 1/3 of the Rh–Rh pairs at 2.99 Å and none at 5.33 Å)", "energy_meV_per_magnetic_atom": -7.3}, {"order": "spins opposed in none of the Rh–Rh pairs at 2.99 Å and all at 5.33 Å", "energy_meV_per_magnetic_atom": -3.4}, {"order": "parallel spins", "energy_meV_per_magnetic_atom": 0}, {"order": "spins opposed in all of the Rh–Rh pairs at 2.99 Å and all at 5.33 Å (0.6 μB on Rh)", "energy_meV_per_magnetic_atom": 134}]}, "structure": {"cell": {"a": 5.172, "c": 5.357}, "sites": [["Sr", "1a", 0, 0, 0], ["Rh", "2d", "1/3", "2/3", 0.5], ["O", "6k", 0.3725, 0, 0.3021]], "relaxed_in": "r²SCAN", "starting_structure": "a calculated one from the Alexandria database"}, "ground_state": {"method": "r²SCAN", "program": "dft", "energy_above_hull_meV_per_atom": 34}, "notes_on_the_results": {"notes": ["By their coarse meshes of k-points, the list's energies can be several meV off.", "The magnetic order is undecided, since the states that were compared may fill their orbitals differently. The values are for the one that ends lowest. Spins are opposed in 1/3 of the Rh–Rh pairs at 2.99 Å. The spins form (100) layers 1.5 to 3.0 Å apart, two up and two down.", "This is the lowest state found from 13 collinear starts. The list's distances and energies, per Rh, are from rougher runs with fewer k-points, on the structure relaxed from parallel spins. With the two compared states relaxed and with the full k-points, this state lies 25 meV per Rh below parallel spins. The order that is lowest in the list has no final run to set against this one, so the pattern of the opposed spins is in doubt. The list leaves out further states, from +76 up.", "The starting structure's symmetry leaves electrons in a partly filled degenerate level, which this order's lower symmetry splits. Parallel spins weren't found with it split alike, so the difference between the two isn't a coupling of spins alone.", "In its magnetic order, a distortion strains the crystal by up to 1.6% and shifts atoms by up to 0.04 Å, which is averaged out in the structure that is given. Before that averaging, Rh has 6 O (2 at 1.92, 2 at 1.95 and 2 at 1.97 Å).", "Without a U, the gap in r²SCAN of a compound with moments on an open d shell can be several times too narrow.", "The ground state leaves out spin–orbit coupling, which is strong on Rh, and can change or remove the moments, and with them the order and any gap."]}}